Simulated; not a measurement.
{"formula": "Sr2Mn2O5", "space_group": "Cmmm", "property": "relaxed structure and formation energy", "method": {"name": "r²SCAN+U (U = 1.7 eV on Mn)", "program": "dft", "known_error": "On oxides and halides with a U in our tests, it missed measured formation enthalpies by 0.03 eV per atom and volumes by 1% on average. Its competing phases and elements may have used any of our builds. Put on one zero, their energies agreed within 0.13 meV per atom in nine of ten, but about one magnetic run in fifty ended in another state."}, "notes": ["A learned potential took the relaxation's first steps, and DFT finished it. No distortion of lower symmetry was looked for, except any that an order of spins or orbitals brings, so the crystal may be unstable against one.", "The hull is built from a list of measured and predicted phases of these elements, in the same method. Most of those were relaxed by a learned potential and then loosely by DFT, which in a few left the potential's cell as it was.", "The energies of the metals with a U, and of O₂, F₂ and Cl₂, each have a shift that is fitted to measured formation enthalpies.", "A label such as Mn1 counts that element's sites, in the structure's order.", "The formation energy is relative to fcc Sr (ferromagnetic in r²SCAN, unlike the real metal; the moments lower that metal by about 8 meV per Sr atom), Mn's fitted energy and O₂'s fitted energy.", "Its gap is called direct or indirect in the zone of the magnetic cell, which is twice as large as the crystal's primitive cell and folds its bands.", "In our tests on oxides, the gap in r²SCAN with a U missed measured ones by 0.5 eV on average, and was about as often too wide as too narrow.", "r²SCAN+U can choose the wrong magnetic order, or give one to a crystal that really has none."], "caution": "Some of these results are doubtful; see the notes after them.", "values": {"formation_energy_eV_per_atom": -2.544, "energy_above_hull_meV_per_atom": 66, "band_gap_eV": 1.15, "gap_is_direct": false, "least_direct_gap_eV": 1.27, "density_g_per_cm3": 5.22, "volume_Å3_per_atom": 12.91, "magnetic_order": "antiferromagnetic", "kind_of_order_is_decided_in_this_method": true, "net_moment_μB_per_formula_unit": 0.0, "dimensions_of_bonding": 3, "is_polar": false, "nearest_neighbours_Å": {"Mn–O": 1.82, "Sr–O": 2.66}, "neighbours": {"Sr": "10 O (4 at 2.66, 4 at 2.76 and 2 at 2.82 Å)", "Mn1": "4 O at 1.87 Å [MnO₄ square]", "Mn2": "6 O (2 at 1.82, 2 at 1.98 and 2 at 2.26 Å) [MnO₆ octahedron, uneven bonds]", "O1": "2 Mn at 1.82 Å (180° apart) and 4 Sr at 2.82 Å", "O2": "2 Mn at 1.87 and 1.98 Å (180° apart) and 4 Sr at 2.76 Å", "O3": "2 Mn at 1.87 and 2.26 Å (180° apart) and 4 Sr at 2.66 Å"}, "shortest_distances_of_other_pairs_Å": {"Sr–Mn": 3.36, "Sr–Sr": 3.65, "Mn–Mn": 3.65}, "lowest_mixture_of_other_formulas": [{"formula": "Sr5Mn5O13", "space_group": "P4/m", "share_of_atoms": 0.639, "formation_energy_eV_per_atom": -2.593, "structure_is_from": "the Materials Project"}, {"formula": "Sr3Mn2O6", "space_group": "R-3c", "share_of_atoms": 0.306, "formation_energy_eV_per_atom": -2.7, "structure_is_by_analogy": true}, {"formula": "MnO", "space_group": "Fm-3m", "share_of_atoms": 0.056, "formation_energy_eV_per_atom": -1.97, "structure_is_from": "the Materials Project"}], "energy_above_that_mixture_meV_per_atom": 47}, "measured": ["Measured on Sr2Mn2O5 (Pbam): volume 12.58 Å³/atom (diffraction)."], "structure": {"cell": {"a": 7.709, "b": 8.257, "c": 3.65}, "sites": [["Sr", "4e", 0.25, 0.25, 0], ["Mn", "2c", 0.5, 0, 0.5], ["Mn", "2d", 0, 0, 0.5], ["O", "2a", 0, 0, 0], ["O", "4h", 0.257, 0, 0.5], ["O", "4j", 0, 0.2732, 0.5]], "relaxed_in": "r²SCAN+U (U = 1.7 eV on Mn)", "before_relaxation": {"source": "a calculated one from the Materials Project", "space_group": "Cmmm", "cell": {"a": 7.81, "b": 8.386, "c": 3.706}, "sites": [["Sr", "4e", 0.25, 0.25, 0], ["Mn", "2c", 0.5, 0, 0.5], ["Mn", "2d", 0, 0, 0.5], ["O", "2a", 0, 0, 0], ["O", "4h", 0.2566, 0, 0.5], ["O", "4j", 0, 0.273, 0.5]]}}, "notes_on_the_results": {"notes": ["Through its 10 O, Sr shares faces with 6 Sr and 4 Mn, edges with 4 Mn, and corners with 10 Sr. Through its 4 O, Mn1 shares edges with 8 Sr, and corners with 4 Mn (Mn–O–Mn 180°). Through its 6 O, Mn2 shares faces with 8 Sr, and corners with 6 Mn (Mn–O–Mn 180°).", "The crystal lies 66 meV per atom above another structure of this formula, a measured one (COD 1001352) in space group Pbam. That structure has a formation energy of −2.611 eV per atom and 12.6 Å³ per atom, and is listed with 18 atoms in its primitive cell. On its own mesh of k-points, that structure's gap is 2.0 eV in r²SCAN+U (a full calculation may find another magnetic order, and a gap that differs by about 1 eV).", "Occupations of the d shells' natural orbitals, out of 1 for each spin, with U = 1.7 eV on Mn: Mn1, majority 1.00 × 2, 0.99, 0.92, 0.51 and minority 0.29, 0.13 × 3, 0.06; Mn2, majority 1.00, 0.99 × 2, 0.96, 0.41 and minority 0.25, 0.13 × 2, 0.12, 0.08.", "The electrons with a U may settle in several states, and this is the lowest that a search found in this cell."]}, "run_times": {"relaxation_and_ground_state": ["The learned potential PET-OMat, first guess at the structure, which DFT may not use (9 atoms): 8 s on 4 vCPUs (AMD EPYC).", "r²SCAN+U single point, 14 runs (spin-polarised): from 9 s (9 atoms, 72 k-points) to 40 s (9 atoms, 252 k-points, light settings) on 4 vCPUs, summing to 5.3 min.", "r²SCAN+U single point, 4 runs (spin-polarised): from 12 s (18 atoms, 126 k-points, light settings) to 19 s (18 atoms, 128 k-points, light settings) on 16 vCPUs (AMD EPYC), summing to 61 s.", "r²SCAN+U search for the lowest filling of the orbitals, 2 runs (spin-polarised, light settings): 11 s (18 atoms, 16 k-points) and 17 s (9 atoms, 36 k-points) on 4 vCPUs.", "r²SCAN+U relaxation, 3 runs (spin-polarised, 6 steps): from 16 s to 53 s (both of those: 18 atoms, 96 k-points) on 16 vCPUs, summing to 89 s.", "r²SCAN+U single point with band energies, 2 runs (18 atoms, 192 k-points, spin-polarised): 20 s (bands at 30 k-points) and 25 s (bands at 52 k-points) on 16 vCPUs.", "Together these used 76 vCPU-minutes."]}}